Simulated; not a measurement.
{"formula": "Rb3PaPu2Se6", "space_group": "C2/m", "property": "electric field gradients and quadrupole couplings", "method": {"name": "r²SCAN+rVV10", "program": "dft", "known_error": "These runs use the DFT code's usual PAW data, as the ground state did."}, "notes": ["The gradients are for atoms at rest. Vzz is the tensor's principal value of largest size. A coupling is the size of eQVzz/h, for the isotope's tabulated quadrupole moment Q (Stone, IAEA, INDC(NDS)-0833, 2021). A site's number counts its element's sites in the structure's order.", "Spin–orbit coupling is left out, which can move the gradients at and beside Pa and Pu. In our tests it moved some heavy elements' by next to nothing, and Bi's in Bi₂Se₃ by over half.", "The gradients are those of the magnetic state, whose order, uneven filling of the orbitals or slight distortion can give a site a gradient or an asymmetry that the structure's symmetry forbids. Where it makes a site's atoms differ, the largest is given. An NQR line leaves out the hyperfine field of that order, which would split it.", "The remaining notes are on the crystal's structure and ground state.", "Few compounds of Pa have been made, so a missing competing phase is likelier than usual.", "A partly filled 5f shell has several states in r²SCAN, and a calculation can end in one that is up to 0.1 eV per atom above the lowest, with another gap and another ranking of the magnetic orders.", "The ground state's moments on protactinium and plutonium are the spins alone, without the orbital moments that spin–orbit coupling brings. The real moments on protactinium and plutonium, and their order, may be quite different, or they may vanish.", "r²SCAN+rVV10 can give a metal moments that are too large, or that the real one lacks, and can choose the wrong order."], "caution": "Some of these results are doubtful; see the notes after them.", "values": {"sites": {"Rb1": {"Vzz_1e21_V_per_m2": -4.76, "asymmetry": 0.05, "Vzz_axis": "at 43° to its shortest bond (to Se)", "isotope": "87Rb", "quadrupole_coupling_size_MHz": 15.4, "highest_NQR_line_MHz": 7.68}, "Rb2": {"Vzz_1e21_V_per_m2": -4.62, "asymmetry": 0.01, "Vzz_axis": "at 41° to its shortest bond (to Se)", "isotope": "87Rb", "quadrupole_coupling_size_MHz": 14.9, "highest_NQR_line_MHz": 7.46}, "Pa": {"Vzz_1e21_V_per_m2": null}, "Pu": {"Vzz_1e21_V_per_m2": null}, "Se1": {"Vzz_1e21_V_per_m2": 0.78, "asymmetry": 0.7}, "Se2": {"Vzz_1e21_V_per_m2": -0.81, "asymmetry": 0.32}}}, "structure": {"cell": {"a": 7.466, "b": 13.005, "c": 8.264, "beta": 107.68}, "sites": [["Rb", "2a", 0, 0, 0], ["Rb", "4g", 0, 0.3307, 0], ["Pa", "2d", 0, 0.5, 0.5], ["Pu", "4h", 0, 0.1664, 0.5], ["Se", "4i", 0.2419, 0, 0.7009], ["Se", "8j", 0.2287, 0.3379, 0.7008]], "relaxed_in": "r²SCAN+rVV10", "starting_structure": "a calculated one from the Alexandria database"}, "ground_state": {"method": "r²SCAN+rVV10", "program": "dft", "energy_above_hull_meV_per_atom": 0, "magnetic_order": "ferromagnetic", "kind_of_order_is_decided_in_this_method": false}, "notes_on_the_results": {"notes": ["In 10²¹ V/m², Vzz comes out as +5.82 (asymmetry 0.43) at Pa and +12.3 (asymmetry 0.48) at Pu. That isn't given as a value, since the f shell may be partly filled, and this calculation can't be relied on for which of its orbitals are filled.", "At Se1 and Se2, a coarser mesh of k-points may change the gradient by up to a quarter, or by 0.04 × 10²¹ V/m² where it is small.", "The remaining notes are on the crystal's structure and ground state.", "The magnetic order is undecided, since the states that were compared may fill their orbitals differently.", "The ground state's Fermi level lies less than 0.1 eV above a gap of about 0.3 eV, with 1 electron between them for every 12 atoms. r²SCAN puts the filled 5f levels of protactinium and plutonium too high and the empty ones too low, which can close a gap, and then makes its magnetic order unreliable."]}, "run_times": {"this_property": ["r²SCAN+rVV10 single point with electric field gradients (12 atoms, 567 k-points, spin-polarised): 3.0 min on 16 vCPUs (Intel Xeon).", "r²SCAN+rVV10 single point with electric field gradients on a coarser k-mesh as a check (12 atoms, 240 k-points, spin-polarised): 76 s on 16 vCPUs (Intel Xeon).", "Together these used 68 vCPU-minutes."]}}